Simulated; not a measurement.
{"formula": "NiSc7Br12", "space_group": "R-3", "property": "band gap", "method": {"name": "HSE06, without phonons or spin–orbit coupling", "program": "dft", "known_error": "We have no test on such magnets, and in our tests on 44 magnetic insulators of 3d metals HSE06 missed the measured gap by 0.7 eV on average."}, "notes": ["The least direct gap is taken within one spin.", "Coordinates of k are in the reciprocal axes of the conventional cell.", "The remaining notes are on the crystal's structure and ground state.", "r²SCAN+rVV10 can choose the wrong magnetic order, or give one to a crystal that really has none."], "caution": "The crystal's structure or ground state is in some doubt; see the notes after the results.", "structure": {"cell": {"a": 13.79, "c": 9.422}, "sites": [["Ni", "3a", 0, 0, 0], ["Sc", "3b", 0, 0, 0.5], ["Sc", "18f", 0.0451, 0.1616, 0.8521], ["Br", "18f", 0.0213, 0.5861, 0.6607], ["Br", "18f", 0.0518, 0.1815, 0.3364]], "relaxed_in": "r²SCAN+rVV10", "starting_structure": "a calculated one from the Materials Project"}, "values": {"band_gap_eV": 0.94, "gap_type": "between opposite spins", "valence_top_at": "zone-boundary point k = (0, 1, 0.5)", "conduction_bottom_at": "zone-boundary point k = (0.5, 0.5, 0)", "least_direct_gap_eV": 1.09, "least_direct_gap_at": "zone-boundary point k = (0.5, 0.5, 0)", "sizes_of_the_largest_moments_within_atomic_spheres_μB": {"Sc": 0.59}}, "ground_state": {"method": "r²SCAN+rVV10", "program": "dft", "energy_above_hull_meV_per_atom": 0, "band_gap_eV": 0.28, "magnetic_order": "ferromagnetic", "kind_of_order_is_decided_in_this_method": false}, "notes_on_the_results": {"notes": ["The valence top is in the majority spin, and the conduction bottom in the other.", "The remaining notes are on the crystal's structure and ground state.", "The magnetic order is undecided, since the lowest states are too close to rank with confidence. The spins lie 8.6 Å or more apart and hardly couple, so they would be paramagnetic at all but the lowest temperatures."]}, "run_times": {"this_property": ["HSE06 single point with band energies, 2 runs (20 atoms, 3×3×3 k-mesh, spin-polarised): 98 s (bands at 4 k-points) and 2.3 min (bands at 9 k-points) on 16 vCPUs (AMD EPYC).", "PBEsol+U single point (20 atoms, 2×2×2 k-mesh, spin-polarised): 23 s on 4 vCPUs (AMD EPYC).", "HSE06 single point (20 atoms, 3×3×3 k-mesh, spin-polarised): 4.5 min on 16 vCPUs (AMD EPYC).", "Together these used 2.3 vCPU-hours."]}}